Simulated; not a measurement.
{"formula": "Ca3Pt4Ga7", "space_group": "C2/m", "property": "relaxed structure and formation energy", "method": {"name": "r²SCAN", "program": "our DFT code", "known_error": "On alloys and other crystals with few anions or none in our tests, it missed measured formation enthalpies by 0.05 eV per atom and volumes by 1.5% on average. Its competing phases and elements may have used any of our builds. Put on one zero, their energies agreed within 0.13 meV per atom in nine of ten, but about one magnetic run in fifty ended in another state."}, "notes": ["A learned potential took the relaxation's first steps, and DFT finished it. No distortion of lower symmetry was looked for, except any that an order of spins or orbitals brings, so the crystal may be unstable against one.", "The values with spin–orbit coupling rest on a further run, with no atom moved. All the others leave it out. In our tests on six compounds, our DFT code and VASP differed by 0.01 eV per atom on average in the coupling's effect on the formation energy.", "The hull is built from a list of measured and predicted phases of these elements, in the same method. Most of those were relaxed by a learned potential and then loosely by DFT, which in a few left the potential's cell as it was.", "In our tests the cohesive energies of 22 transition metals missed by 0.4 eV per atom on average, and a compound carries its elements' errors in proportion.", "The states at the Fermi level are averaged over about 0.1 eV.", "A label such as Ca1 counts that element's sites, in the structure's order.", "The formation energy is relative to fcc Ca, fcc Pt and α-Ga.", "Our list of phases has no other structure of this formula, so none was compared."], "structure": {"cell": {"a": 15.672, "b": 4.309, "c": 9.177, "beta": 123.37}, "sites": [["Ca", "2a", 0, 0, 0], ["Ca", "4i", 0.3033, 0, 0.2979], ["Pt", "4i", 0.1211, 0, 0.8438], ["Pt", "4i", 0.3423, 0, 0.7112], ["Ga", "2c", 0, 0, 0.5], ["Ga", "4i", 0.1541, 0, 0.4297], ["Ga", "4i", 0.3208, 0, 0.9693], ["Ga", "4i", 0.4977, 0, 0.2918]], "relaxed_in": "r²SCAN", "before_relaxation": {"source": "a calculated one from the Alexandria database", "space_group": "C2/m", "cell": {"a": 15.767, "b": 4.37, "c": 9.26, "beta": 123.43}, "sites": [["Ca", "2a", 0, 0, 0], ["Ca", "4i", 0.3034, 0, 0.2987], ["Pt", "4i", 0.1208, 0, 0.8434], ["Pt", "4i", 0.3426, 0, 0.7132], ["Ga", "2c", 0, 0, 0.5], ["Ga", "4i", 0.1547, 0, 0.4284], ["Ga", "4i", 0.3196, 0, 0.969], ["Ga", "4i", 0.4978, 0, 0.2928]]}}, "values": {"formation_energy_eV_per_atom": -0.828, "energy_above_hull_meV_per_atom": 41, "cohesive_energy_eV_per_atom": 4.32, "band_gap_eV": 0.0, "states_at_fermi_level_per_eV_per_atom": 0.34, "unenhanced_sommerfeld_coefficient_mJ_per_K2_per_mol_of_atoms": 0.79, "density_g_per_cm3": 8.91, "volume_Å3_per_atom": 18.49, "magnetic_order": "none", "formation_energy_with_spin_orbit_eV_per_atom": -0.811, "band_gap_with_spin_orbit_eV": 0.0, "states_at_fermi_level_with_spin_orbit_per_eV_per_atom": 0.34, "dimensions_of_bonding": 3, "is_polar": false, "nearest_neighbours_Å": {"Pt–Ga": 2.52, "Ca–Pt": 2.94, "Ca–Ga": 3.03}, "neighbours": {"Ca1": "6 Pt (2 at 2.94 and 4 at 3.25 Å) and 10 Ga (2 at 3.30, 4 at 3.43 and 4 at 3.45 Å)", "Ca2": "10 Ga at 3.03 to 3.36 Å and 6 Pt (4 at 3.07 to 3.11 and 2 at 3.49 to 3.53 Å)", "Pt1": "6 Ga (2 at 2.59, 1 at 2.64 and 3 at 2.67 Å) and 4 Ca (1 at 2.94, 2 at 3.07 and 1 at 3.53 Å)", "Pt2": "5 Ga at 2.52 to 2.64 Å and 4 Ca (2 at 3.11 and 2 at 3.25 Å)", "Ga1": "2 Pt at 2.64 Å, 6 Ga (2 at 2.82 and 4 at 2.87 Å) and 4 Ca at 3.36 Å [cuboctahedron]", "Ga2": "3 Pt (2 at 2.53 and 1 at 2.64 Å), 3 Ga (1 at 2.82 and 2 at 2.97 Å) and 4 Ca (2 at 3.08, 1 at 3.17 and 1 at 3.30 Å)", "Ga3": "4 Pt (1 at 2.57, 2 at 2.59 and 1 at 2.67 Å), 1 Ga at 2.72 Å and 5 Ca (2 at 3.03, 1 at 3.17 and 2 at 3.43 Å) [2 more Ga at 3.36 Å]", "Ga4": "3 Pt (1 at 2.52 and 2 at 2.67 Å), 5 Ga (1 at 2.72, 2 at 2.87 and 2 at 2.97 Å) and 4 Ca (1 at 3.08, 1 at 3.31 and 2 at 3.45 Å)"}, "shortest_distances_of_other_pairs_Å": {"Pt–Pt": 3.96, "Ca–Ca": 3.97}, "lowest_mixture_of_other_formulas": [{"formula": "Ca2Pt3Ga5", "space_group": "Ibam", "share_of_atoms": 0.714, "formation_energy_eV_per_atom": -0.875, "structure_is_by_analogy": true}, {"formula": "CaPtGa2", "space_group": "Cmcm", "share_of_atoms": 0.286, "formation_energy_eV_per_atom": -0.853, "structure_is_by_analogy": true}], "energy_above_that_mixture_meV_per_atom": 41}, "notes_on_the_results": {"notes": ["The relaxed crystal is itself among the listed phases, one from Alexandria.", "No lower state came from starting with parallel or opposed spins."]}, "run_times": {"relaxation_and_ground_state": ["The learned potential PET-MAD, first guess at the structure, which DFT may not use (14 atoms): 18 s on 4 vCPUs (Intel Xeon).", "Our DFT code, r²SCAN single point, 3 runs (14 atoms): from 17 s (135 k-points, light settings) to 22 s (40 k-points, spin-polarised) on 4 vCPUs (AMD EPYC), summing to 60 s.", "Our DFT code, r²SCAN single point, 8 runs: from 13 s to 29 s (both of those: 14 atoms, 135 k-points, spin-polarised, light settings) on 16 vCPUs (AMD EPYC), summing to 2.4 min.", "Our DFT code, r²SCAN relaxation (14 atoms, 144 k-points, 5 steps): 17 s on 16 vCPUs (AMD EPYC).", "Our DFT code, r²SCAN single point with band energies (14 atoms, 189 k-points, bands at 270 k-points): 34 s on 16 vCPUs (AMD EPYC).", "Our DFT code, r²SCAN single point with density of states (14 atoms, 108 k-points, 864-point k-mesh for the density of states): 23 s on 16 vCPUs (AMD EPYC).", "Our DFT code, r²SCAN+SOC single point with density of states (14 atoms, 108 k-points, 864-point k-mesh for the density of states): 99 s on 16 vCPUs (AMD EPYC).", "Together these used 90 vCPU-minutes."]}}